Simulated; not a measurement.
{"formula": "LaAg2MnCl8", "space_group": "P-1", "property": "electric field gradients and quadrupole couplings", "method": {"name": "r²SCAN+U+rVV10 (U = 1.7 eV on Mn)", "program": "dft", "known_error": "In our tests on 74 crystals, none a known magnet or with a U, 83 quadrupole couplings lay typically 10% from the measured ones, but small ones can be far off, and in four salts with nearly degenerate d orbitals Fe's Mössbauer splittings were mostly 1.6 to 3 times too large."}, "notes": ["The gradients are for atoms at rest. Vzz is the tensor's principal value of largest size. A coupling is the size of eQVzz/h, for the isotope's tabulated quadrupole moment Q (Stone, IAEA, INDC(NDS)-0833, 2021). A site's number counts its element's sites in the structure's order.", "The gradients are those of the magnetic state, whose order, uneven filling of the orbitals or slight distortion can give a site a gradient or an asymmetry that the structure's symmetry forbids. Where it makes a site's atoms differ, the largest is given. An NQR line leaves out the hyperfine field of that order, which would split it.", "The remaining notes are on the crystal's structure and ground state.", "In our tests on five chlorides and bromides, the gap in r²SCAN with a U was up to 1.5 eV too narrow.", "r²SCAN+U+rVV10 can choose the wrong magnetic order, or give one to a crystal that really has none."], "caution": "Some of these results are doubtful; see the notes after them.", "structure": {"cell": {"a": 6.119, "b": 6.42, "c": 8.109, "alpha": 88.91, "beta": 107.95, "gamma": 102.63}, "sites": [["Ag", "2i", 0.2465, 0.5235, 0.7761], ["La", "1a", 0, 0, 0], ["Mn", "1b", 0, 0, 0.5], ["Cl", "2i", 0.2125, 0.8688, 0.3424], ["Cl", "2i", 0.2221, 0.3377, 0.5013], ["Cl", "2i", 0.2924, 0.9368, 0.8016], ["Cl", "2i", 0.2593, 0.4147, 0.0845]], "relaxed_in": "r²SCAN+U+rVV10 (U = 1.7 eV on Mn)", "starting_structure": "a calculated one from the Alexandria database"}, "values": {"sites": {"Ag": {"Vzz_1e21_V_per_m2": -6.34, "asymmetry": 0.74}, "La": {"Vzz_1e21_V_per_m2": 13.7, "asymmetry": 0.2, "isotope": "139La", "quadrupole_coupling_size_MHz": 68.3, "highest_NQR_line_MHz": 14.6}, "Mn": {"Vzz_1e21_V_per_m2": -0.6, "asymmetry": 0.91, "isotope": "55Mn", "quadrupole_coupling_size_MHz": 4.81, "highest_NQR_line_MHz": 1.29}, "Cl1": {"Vzz_1e21_V_per_m2": 11.8, "asymmetry": 0.53, "Vzz_axis": "towards a neighbouring Mn", "isotope": "35Cl", "quadrupole_coupling_size_MHz": 23.2, "highest_NQR_line_MHz": 12.1}, "Cl2": {"Vzz_1e21_V_per_m2": 14.7, "asymmetry": 0.57, "Vzz_axis": "towards a neighbouring Mn", "isotope": "35Cl", "quadrupole_coupling_size_MHz": 29.1, "highest_NQR_line_MHz": 15.3}, "Cl3": {"Vzz_1e21_V_per_m2": -2.81, "asymmetry": 0.77, "Vzz_axis": "at 71° to its shortest bond (to Ag)", "isotope": "35Cl", "quadrupole_coupling_size_MHz": 5.54, "highest_NQR_line_MHz": 3.03}, "Cl4": {"Vzz_1e21_V_per_m2": -3.89, "asymmetry": 0.94, "Vzz_axis": "at 83° to its shortest bond (to Ag)", "isotope": "35Cl", "quadrupole_coupling_size_MHz": 7.69, "highest_NQR_line_MHz": 4.37}}}, "ground_state": {"method": "r²SCAN+U+rVV10", "program": "dft", "energy_above_hull_meV_per_atom": 95, "magnetic_order": "ferromagnetic", "kind_of_order_is_decided_in_this_method": false}, "notes_on_the_results": {"notes": ["By Löwdin's projections, Cl1's p orbital along the axis of Vzz holds 1.70 electrons, and the two across it 1.87 each on average; Cl2's p orbital along the axis of Vzz holds 1.66 electrons, and the two across it 1.91 each on average; Cl4's p orbital along the axis of Vzz holds 1.88 electrons, and the two across it 1.81 each on average. These counts move charge from anions to cations, so they compare only between sites with like neighbours, and to about 0.03 electron. In our tests such counts followed large changes of a gradient, but not always those of about 10%.", "Where the asymmetry is near 1, Vzz's sign and axis say little.", "The remaining notes are on the crystal's structure and ground state.", "The magnetic order is undecided, since the lowest states are too close to rank with confidence.", "The electrons with a U may settle in several states, and this is the lowest that a search found in this cell."]}, "run_times": {"this_property": ["r²SCAN+U+rVV10 single point with electric field gradients (12 atoms, 144 k-points, spin-polarised): 52 s on 16 vCPUs (Intel Xeon).", "r²SCAN+U+rVV10 single point (12 atoms, 144 k-points, spin-polarised): 30 s on 16 vCPUs (AMD EPYC).", "Together these used 22 vCPU-minutes."]}}